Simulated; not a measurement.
{"material": "amorphous SiO₂/largely crystalline HfO₂ with an oxide layer of 50% Al and 50% Ra", "family": "dipole layers between amorphous silica and largely crystalline hafnia", "design": {"dopant": "Ra", "codopant": "Al", "share": 50}, "added_cations_1e14_per_cm2": {"Al": 3.63, "Ra": 3.63}, "method": "Learned potentials made this structure. NEP89 quenched the two films, and PET-MAD relaxed them, and then, with every mass set to 25 u, melted the middle of the stack at 5000 K, held it at 3200 K for 4.5 ps, cooled it to 1400 K in 9 ps and then to 100 K, and relaxed it. r²SCAN at 500 eV (PAW, Γ point, dipole correction) then relaxed it for up to 12 steps, towards 0.12 eV/Å. Atoms tagged 0 stayed where the potentials put them, and those tagged 2 moved as one body. The undoped stacks' and crystalline oxides' values were calculated beforehand in the DFT code, with the same PAW files. A threshold shift is the vacuum step of a blank, which is the same stack with a layer of HfO₂, less this stack's.", "check_against_measurements": "This method missed its check: for six elements, differences between mean shifts were 0.32 V off, where 0.25 was allowed and predicting no change gives 0.44. That supports a large change's direction, and not its size. The other quantities are unchecked. Measured with Al alone, in other stacks: +40 mV for each 10¹⁴/cm² (Suarez-Segovia et al., IEEE Electron Device Letters), and +0.12 V for 0.56 nm of its oxide (Zheng et al., IEEE Transactions on Electron Devices, 2022). No measured shift was compared for Ra.", "limits": "There is no silicon channel, gate metal or fixed charge, and the layer was put at the interface by hand. The potentials have no explicit long-range electrostatics. PET-MAD's energies favour large dipoles more than r²SCAN's do, so it probably exaggerates differences between layers. The slab's free faces can set its gap. The melt's height is fixed by an assumed volume for each oxide, which the added thickness mostly repeats.", "note": "This is one small glass. Its step scatters from glass to glass by 0.6 to 1.2 V, depending on the layer, so only the mean of many is a prediction. A state's shares are as the DFT code divides it among the atoms, and another division would give other shares.", "zero_of_the_shifts": "The blank only adds HfO₂ to HfO₂, which should shift nothing, yet its vacuum step lies 0.26 ± 0.05 V from that of the stack with no layer, for an unknown cause. So the zero of these shifts is unsure by about that much, and those from the blank were mostly more negative than the measured ones.", "threshold_shift_of_all_cells_V": {"mean": -0.494, "standard_error": 0.077, "cells": 127, "mean_from_the_stack_with_no_layer": -0.227}, "r2SCAN": {"vacuum_step_hafnia_less_silica_eV": -1.537, "slab_gap_eV": 3.213, "highest_filled_state_shares": {"Si": 0.01, "O": 0.93, "Hf": 0.0, "Al": 0.02, "Ra": 0.04}, "lowest_empty_state_shares": {"Si": 0.0, "O": 0.44, "Hf": 0.54, "Al": 0.0, "Ra": 0.01}, "threshold_shift_V": -0.605, "largest_force_left_eV_per_angstrom": 0.089, "dopants": {"Al": {"effective_coordination_number": 3.81, "oxygen_bond_angstrom": 1.759, "share_of_its_oxygens_on_Si": 0.47, "share_of_its_oxygens_on_Hf": 0.33}, "Ra": {"effective_coordination_number": 5.7, "oxygen_bond_angstrom": 2.817, "share_of_its_oxygens_on_Si": 0.32, "share_of_its_oxygens_on_Hf": 0.63}}, "Si_O_Si_bridges": 44, "oxygens_on_one_Si": 8, "O_O_bonds": 0}, "structure_from_the_learned_potentials": {"cell_angstrom": [10.5, 10.5, 29.0], "elements": "Si Si O O O Si O Si Si O O Si O O Si O O O O O O Si O O Si Si Si Si O O O Si O O O O Si O Si O O O O O Si O O O Si O O Si O Si O O Si O O O Si O Si O O O O O Si O Si O Hf O Hf O O O O O O O O O Hf Hf Hf Hf O O O O O O O Hf Hf Hf O O O O O Hf Hf O O O O Hf O Hf O O O Hf O Hf Hf O Hf O O Hf O O O O Hf Hf Hf O Hf O O O O O Hf O Hf O O O O Al O Ra O O Ra O Al Ra Al O O Al O O O Ra", "tags": "110100111011100001001011010000100110001000000011011111000101111100111011111111111121212121222112112221222221222212122122121212212121112121111222111111111111111111", "positions_angstrom": [[9.206, 5.428, 11.594], [5.755, 7.533, 9.363], [6.332, 1.3, 5.026], [4.118, 4.054, 12.403], [5.314, 8.679, 8.233], [4.929, 1.329, 5.879], [3.582, 1.727, 11.314], [7.315, 3.83, 10.217], [0.281, 10.037, 11.65], [9.841, 3.925, 6.753], [5.713, 3.441, 10.328], [7.331, 1.502, 11.861], [1.559, 3.69, 11.319], [1.359, 10.039, 5.272], [8.41, 9.022, 7.22], [3.289, 8.158, 5.452], [5.456, 6.79, 6.249], [7.666, 5.146, 11.122], [3.045, 9.826, 7.465], [9.927, 9.384, 6.791], [4.478, 6.609, 9.838], [8.284, 3.799, 7.214], [1.479, 0.017, 10.68], [10.103, 5.064, 10.304], [10.483, 0.13, 5.917], [9.989, 7.802, 13.395], [7.74, 1.018, 5.8], [6.879, 6.454, 6.943], [4.402, 2.863, 5.959], [0.426, 1.409, 6.788], [8.13, 1.236, 13.247], [3.821, 6.833, 6.232], [3.861, 0.31, 5.189], [5.879, 1.962, 12.407], [9.58, 4.532, 12.879], [8.003, 7.577, 6.615], [0.567, 2.962, 7.179], [3.082, 6.84, 7.71], [0.925, 4.158, 9.934], [7.867, 2.301, 6.786], [8.279, 9.181, 8.812], [9.19, 0.723, 5.046], [6.716, 6.516, 8.563], [3.444, 5.372, 5.605], [4.472, 10.071, 8.238], [1.948, 3.514, 6.604], [0.118, 0.687, 12.777], [4.085, 10.373, 9.747], [2.856, 9.693, 5.835], [9.372, 6.946, 12.161], [8.084, 2.585, 10.964], [3.404, 5.792, 8.87], [6.682, 8.223, 10.563], [9.614, 1.294, 13.883], [8.104, 3.951, 8.806], [0.556, 2.949, 8.797], [3.469, 4.04, 6.555], [2.002, 5.312, 9.465], [7.447, 10.14, 6.582], [8.791, 8.714, 14.02], [4.753, 2.853, 11.581], [3.368, 9.589, 12.11], [0.087, 4.277, 14.119], [10.261, 2.674, 14.39], [3.98, 4.497, 8.06], [5.157, 0.792, 7.413], [1.636, 4.528, 13.901], [7.121, 0.154, 10.978], [3.108, 0.211, 10.973], [7.414, 4.981, 6.518], [7.883, 9.358, 10.352], [9.376, 9.531, 11.037], [7.911, 6.283, 19.9], [1.922, 7.466, 17.299], [7.604, 1.384, 19.889], [4.183, 2.275, 18.2], [2.465, 10.356, 20.194], [3.953, 4.894, 18.336], [9.505, 7.742, 20.342], [9.374, 5.007, 20.202], [5.743, 2.556, 20.332], [2.197, 5.021, 20.131], [2.395, 9.454, 23.966], [7.232, 7.988, 19.009], [2.392, 2.769, 22.44], [0.241, 6.605, 16.563], [5.892, 8.018, 22.446], [9.142, 8.804, 18.469], [4.143, 6.615, 21.96], [7.72, 9.672, 17.029], [9.394, 9.45, 23.971], [7.642, 9.137, 22.153], [2.392, 1.393, 23.913], [9.035, 0.006, 19.535], [5.437, 8.312, 16.186], [4.145, 0.104, 23.538], [2.523, 8.822, 18.788], [0.565, 0.885, 19.868], [2.393, 6.644, 23.916], [0.643, 9.137, 22.15], [0.646, 6.616, 21.959], [9.441, 6.654, 18.175], [0.643, 3.887, 22.148], [5.893, 2.77, 22.44], [7.644, 0.103, 23.539], [2.39, 4.202, 23.967], [7.641, 6.617, 21.96], [2.281, 7.529, 20.297], [4.142, 1.366, 21.956], [7.643, 5.353, 23.539], [0.645, 1.365, 21.955], [9.393, 2.769, 22.44], [9.457, 2.296, 20.341], [5.894, 4.198, 23.969], [3.903, 10.102, 18.046], [4.142, 5.353, 23.541], [7.644, 1.365, 21.956], [5.783, 9.044, 17.935], [0.644, 5.353, 23.538], [9.393, 6.64, 23.913], [2.275, 3.572, 18.461], [4.143, 3.888, 22.152], [6.085, 5.397, 19.708], [9.393, 8.019, 22.444], [4.451, 7.726, 18.913], [4.146, 9.14, 22.149], [9.393, 1.389, 23.909], [0.847, 5.013, 17.981], [2.394, 8.02, 22.443], [4.118, 1.013, 19.806], [0.644, 0.104, 23.536], [3.108, 8.521, 14.479], [3.915, 6.101, 19.921], [0.971, 1.912, 18.223], [5.892, 9.447, 23.974], [4.223, 1.127, 15.351], [9.394, 4.2, 23.967], [2.475, 2.414, 20.255], [5.684, 3.704, 18.493], [6.008, 0.071, 19.507], [0.474, 6.062, 19.84], [5.894, 1.388, 23.908], [7.644, 3.888, 22.15], [5.89, 6.639, 23.915], [5.538, 3.711, 16.489], [8.805, 9.443, 15.637], [7.368, 2.625, 18.353], [3.857, 6.193, 15.639], [0.39, 7.152, 14.532], [9.946, 8.513, 16.561], [9.463, 3.007, 17.082], [0.635, 9.592, 18.626], [2.502, 4.775, 12.38], [1.958, 10.479, 15.802], [4.195, 2.559, 16.292], [2.689, 6.52, 12.386], [10.055, 4.964, 15.495], [2.556, 8.151, 12.878], [0.732, 8.718, 12.581], [2.639, 3.356, 16.462], [9.54, 0.5, 15.288], [5.417, 9.843, 14.031]]}, "structure_after_r2SCAN": {"cell_angstrom": [10.5, 10.5, 29.0], "elements": "Si Si O O O Si O Si Si O O Si O O Si O O O O O O Si O O Si Si Si Si O O O Si O O O O Si O Si O O O O O Si O O O Si O O Si O Si O O Si O O O Si O Si O O O O O Si O Si O Hf O Hf O O O O O O O O O Hf Hf Hf Hf O O O O O O O Hf Hf Hf O O O O O Hf Hf O O O O Hf O Hf O O O Hf O Hf Hf O Hf O O Hf O O O O Hf Hf Hf O Hf O O O O O Hf O Hf O O O O Al O Ra O O Ra O Al Ra Al O O Al O O O Ra", "tags": "110100111011100001001011010000100110001000000011011111000101111100111011111111111121212121222112112221222221222212122122121212212121112121111222111111111111111111", "positions_angstrom": [[9.257, 5.102, 11.716], [5.746, 7.518, 9.356], [6.332, 1.3, 5.026], [4.269, 3.797, 12.502], [5.314, 8.679, 8.233], [4.929, 1.329, 5.879], [3.73, 1.416, 11.58], [7.374, 3.598, 10.234], [0.409, 9.66, 11.693], [9.841, 3.925, 6.753], [5.781, 3.162, 10.369], [7.514, 1.317, 11.948], [1.77, 3.476, 11.193], [1.359, 10.039, 5.272], [8.41, 9.022, 7.22], [3.289, 8.158, 5.452], [5.456, 6.79, 6.249], [7.715, 4.831, 11.253], [3.045, 9.826, 7.465], [9.927, 9.384, 6.791], [4.47, 6.596, 9.827], [8.284, 3.799, 7.214], [1.598, -0.254, 10.767], [10.163, 4.867, 10.415], [10.483, 0.13, 5.917], [10.137, 7.434, 13.435], [7.74, 1.018, 5.8], [6.879, 6.454, 6.943], [4.402, 2.863, 5.959], [0.426, 1.409, 6.788], [8.352, 1.051, 13.302], [3.821, 6.833, 6.232], [3.861, 0.31, 5.189], [6.091, 1.807, 12.522], [9.715, 4.142, 12.93], [8.003, 7.577, 6.615], [0.567, 2.962, 7.179], [3.082, 6.84, 7.71], [1.002, 4.075, 9.939], [7.867, 2.301, 6.786], [8.279, 9.181, 8.812], [9.19, 0.723, 5.046], [6.716, 6.516, 8.563], [3.444, 5.372, 5.605], [4.472, 10.071, 8.238], [1.948, 3.514, 6.604], [0.267, 0.223, 12.898], [4.123, 10.352, 9.751], [2.856, 9.693, 5.835], [9.37, 6.612, 12.276], [8.194, 2.327, 10.891], [3.383, 5.786, 8.875], [6.728, 8.101, 10.557], [9.799, 0.897, 13.989], [8.104, 3.951, 8.806], [0.556, 2.949, 8.797], [3.469, 4.04, 6.555], [1.961, 5.301, 9.414], [7.447, 10.14, 6.582], [8.992, 8.374, 14.107], [4.899, 2.579, 11.698], [3.523, 9.199, 12.062], [0.254, 3.856, 14.147], [10.518, 2.253, 14.439], [3.98, 4.497, 8.06], [5.157, 0.792, 7.413], [1.795, 4.164, 13.896], [7.275, -0.067, 11.14], [3.226, -0.055, 11.082], [7.414, 4.981, 6.518], [7.977, 9.187, 10.384], [9.501, 9.207, 11.026], [8.201, 5.468, 19.926], [2.298, 6.823, 17.198], [7.899, 0.541, 19.909], [4.501, 1.476, 18.223], [2.778, 9.522, 20.232], [4.254, 4.085, 18.359], [9.749, 6.873, 20.399], [9.652, 4.165, 20.039], [6.032, 1.697, 20.379], [2.487, 4.164, 20.168], [2.675, 8.528, 23.998], [7.538, 7.119, 18.954], [2.672, 1.844, 22.472], [0.568, 6.095, 16.5], [6.172, 7.092, 22.478], [9.413, 8.049, 18.509], [4.423, 5.689, 21.992], [7.986, 9.044, 17.166], [9.674, 8.524, 24.003], [7.922, 8.211, 22.185], [2.672, 0.468, 23.945], [9.342, -0.841, 19.678], [5.814, 7.498, 16.211], [4.425, -0.822, 23.57], [2.832, 8.024, 18.805], [0.87, 0.076, 19.871], [2.673, 5.718, 23.948], [0.923, 8.211, 22.182], [0.926, 5.69, 21.991], [9.884, 6.001, 18.156], [0.923, 2.961, 22.18], [6.173, 1.844, 22.472], [7.924, -0.823, 23.571], [2.671, 3.276, 23.999], [7.921, 5.691, 21.992], [2.538, 6.671, 20.286], [4.422, 0.44, 21.988], [7.923, 4.428, 23.571], [0.925, 0.439, 21.987], [9.673, 1.843, 22.472], [9.748, 1.461, 20.387], [6.174, 3.272, 24.002], [4.208, 9.314, 18.072], [4.423, 4.428, 23.573], [7.924, 0.439, 21.988], [6.076, 8.234, 17.947], [0.924, 4.427, 23.57], [9.674, 5.714, 23.945], [2.579, 2.77, 18.447], [4.423, 2.962, 22.184], [6.361, 4.58, 19.77], [9.673, 7.093, 22.476], [4.742, 6.933, 18.978], [4.426, 8.214, 22.181], [9.673, 0.463, 23.941], [1.247, 4.301, 17.962], [2.674, 7.094, 22.475], [4.42, 0.176, 19.815], [0.924, -0.822, 23.568], [3.383, 7.932, 14.402], [4.203, 5.272, 19.926], [1.23, 1.14, 18.238], [6.172, 8.522, 24.006], [4.608, 0.392, 15.393], [9.674, 3.274, 24.0], [2.77, 1.563, 20.276], [5.997, 2.882, 18.54], [6.305, -0.775, 19.584], [0.788, 5.239, 19.803], [6.174, 0.462, 23.94], [7.924, 2.962, 22.182], [6.17, 5.713, 23.947], [5.884, 2.962, 16.55], [9.058, 8.994, 15.758], [7.677, 1.809, 18.405], [4.221, 5.436, 15.592], [0.556, 6.696, 14.491], [10.217, 7.98, 16.574], [9.757, 2.513, 17.178], [0.929, 8.782, 18.71], [2.636, 4.463, 12.371], [2.252, 9.903, 15.827], [4.557, 1.811, 16.321], [2.742, 6.169, 12.186], [10.228, 4.503, 15.534], [2.732, 7.738, 12.828], [0.865, 8.303, 12.56], [2.971, 2.546, 16.463], [9.688, 0.102, 15.395], [5.721, 9.137, 13.99]]}, "run_times": ["melt and quench of 2 cells with the learned potential PET-MAD, 64 runs (162 atoms): 1,942 to 4,843 s each on 4 vCPUs (AMD EPYC, Intel Xeon).", "r²SCAN relaxation, 128 runs (162 atoms): 213 to 3,487 s each on 16 vCPUs (AMD EPYC, Intel Xeon).", "HSE06 single point, 4 runs (162 atoms): 489 to 642 s each on 16 vCPUs (AMD EPYC)."]}